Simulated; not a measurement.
{"formula": "TaSe2", "space_group": "Fmm2", "property": "band gap", "method": {"name": "HSE06, without phonons or spin–orbit coupling", "program": "dft", "known_error": "In our one test on a magnet of a 4d or 5d metal HSE06's gap was about 2 eV wider than the measured one, and in 44 magnetic insulators of 3d metals it missed by 0.7 eV on average."}, "notes": ["Whether the gap is direct is judged in the zone of the magnetic cell, which is 4 times as large as the crystal's primitive cell and folds its bands.", "HSE06 with spin–orbit coupling isn't set up here for magnets.", "Spin–orbit coupling, which is left out, may change this gap.", "An atomic sphere holds only a third to three quarters of a 4d or 5d ion's spin.", "The remaining notes are on the crystal's structure and ground state.", "The magnetic orders were compared without spin–orbit coupling, which is strong on Ta, and can change which is lowest.", "r²SCAN+rVV10 can choose the wrong magnetic order, or give one to a crystal that really has none."], "caution": "Some of these results are doubtful; see the notes after them.", "values": {"band_gap_eV": 0.49, "gap_type": "indirect", "least_direct_gap_eV": 0.59, "band_gap_with_spin_orbit_eV": null, "sizes_of_the_largest_moments_within_atomic_spheres_μB": {"Ta": 0.45}}, "measured": ["Measured on TaSe2 (P63/mmc): band gap 0 eV (a metal, no gap)."], "structure": {"cell": {"a": 3.463, "b": 13.163, "c": 5.955}, "sites": [["Ta", "4a", 0, 0, 0], ["Se", "8c", 0, 0.1266, 0.3329]], "relaxed_in": "r²SCAN+rVV10", "starting_structure": "a calculated one from the Open Quantum Materials Database"}, "ground_state": {"method": "r²SCAN+rVV10", "program": "dft", "energy_above_hull_meV_per_atom": 0, "band_gap_eV": 0.16, "band_gap_with_spin_orbit_eV": 0.0, "magnetic_order": "antiferromagnetic"}, "notes_on_the_results": {"notes": ["HSE06 can hold up moments and open a false gap in a compound of a 4d or 5d metal that is really a metal, as many ruthenates and molybdates are.", "The remaining notes are on the crystal's structure and ground state.", "The crystal's relaxation moved far from the starting structure.", "The crystal's relaxation began in space group Cmm2 with 6 atoms in the primitive cell, and ended within 0.03 Å of the higher symmetry of space group Fmm2.", "Calculated moments can open a gap as narrow as this crystal's in one that is really a metal, as r²SCAN's do in TaSe₂, though a real gap may also be wider."]}, "run_times": {"this_property": ["HSE06 single point with band energies, 3 runs (12 atoms, 24 k-points, spin-polarised): from 78 s (bands at 10 k-points) to 1.8 min (bands at 9 k-points) on 16 vCPUs, summing to 4.6 min.", "PBEsol+U single point (12 atoms, 20 k-points, spin-polarised): 8 s on 4 vCPUs (AMD EPYC).", "HSE06 single point (12 atoms, 24 k-points, spin-polarised): 31 s on 16 vCPUs (AMD EPYC).", "Together these used 83 vCPU-minutes."]}}